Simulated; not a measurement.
{"formula": "MgAu2", "space_group": "Cmcm", "property": "relaxed structure and formation energy", "method": {"name": "r²SCAN", "program": "dft", "known_error": "On alloys and other crystals with few anions or none in our tests, it missed measured formation enthalpies by 0.05 eV per atom and volumes by 1.5% on average. Its competing phases and elements may have used one too. Put on one zero, their energies agreed within 0.13 meV per atom in nine of ten, but about one magnetic run in fifty ended in another state."}, "notes": ["The values with spin–orbit coupling rest on a further run, with no atom moved. All the others leave it out.", "The hull is built from a list of measured and predicted phases of these elements, in the same method. Most of those were relaxed by a learned potential and then loosely by DFT, which in a few left the potential's cell as it was.", "In our tests the cohesive energies of 22 transition metals missed by 0.4 eV per atom on average, and a compound carries its elements' errors in proportion.", "The states at the Fermi level are averaged over about 0.1 eV.", "A label such as Au1 counts that element's sites, in the structure's order.", "The formation energy is relative to hcp Mg and fcc Au."], "caution": "Some of these results are doubtful; see the notes after them.", "structure": {"cell": {"a": 3.897, "b": 12.834, "c": 4.171}, "sites": [["Mg", "4c", 0, 0.094, 0.25], ["Au", "4c", 0, 0.4255, 0.25], ["Au", "4c", 0, 0.7533, 0.25]], "relaxed_in": "r²SCAN", "before_relaxation": {"source": "a calculated one from the Alexandria database", "space_group": "Cmcm", "cell": {"a": 3.259, "b": 14.332, "c": 4.624}, "sites": [["Mg", "4c", 0, 0.1024, 0.25], ["Au", "4c", 0, 0.439, 0.25], ["Au", "4c", 0, 0.7671, 0.25]]}}, "values": {"formation_energy_eV_per_atom": -0.473, "energy_above_hull_meV_per_atom": 4, "cohesive_energy_eV_per_atom": 3.33, "band_gap_eV": 0.0, "states_at_fermi_level_per_eV_per_atom": 0.25, "unenhanced_sommerfeld_coefficient_mJ_per_K2_per_mol_of_atoms": 0.59, "density_g_per_cm3": 13.32, "volume_Å3_per_atom": 17.39, "magnetic_order": "none", "formation_energy_with_spin_orbit_eV_per_atom": -0.483, "band_gap_with_spin_orbit_eV": 0.0, "states_at_fermi_level_with_spin_orbit_per_eV_per_atom": 0.25, "dimensions_of_bonding": 3, "is_polar": false, "nearest_neighbours_Å": {"Mg–Au": 2.82, "Au–Au": 2.83}, "neighbours": {"Mg": "10 Au at 2.82 to 2.91 Å and 2 Mg at 3.19 Å [cuboctahedron]", "Au1": "6 Au (2 at 2.83, 2 at 2.95 and 2 at 3.10 Å) and 6 Mg (4 at 2.87 and 2 at 2.91 Å) [cuboctahedron]", "Au2": "4 Mg (2 at 2.82 and 2 at 2.86 Å) and 8 Au (4 at 2.86, 2 at 2.95 and 2 at 3.10 Å) [cuboctahedron]"}, "lowest_mixture_of_other_formulas": [{"formula": "Mg2Au3", "space_group": "I4/mmm", "share_of_atoms": 0.556, "formation_energy_eV_per_atom": -0.533, "structure_is_from": "Alexandria"}, {"formula": "MgAu3", "space_group": "Cmcm", "share_of_atoms": 0.444, "formation_energy_eV_per_atom": -0.408, "structure_is_from": "the Materials Project"}], "energy_above_that_mixture_meV_per_atom": 4}, "notes_on_the_results": {"notes": ["DFT reaches this structure both by itself and after a learned potential has taken the relaxation's first steps. No distortion of lower symmetry was looked for, except any that an order of spins or orbitals brings, so the crystal may be unstable against one.", "The crystal's relaxation moved far from the starting structure.", "Another structure of this formula, one built by analogy with a form of Au₂Be, in space group I4/mmm, lies 4 meV per atom above the crystal, which counts as a tie, and has nearly the same volume.", "No lower state came from starting with parallel spins."]}, "run_times": {"relaxation_and_ground_state": ["The learned potential PET-MAD, first guess at the structure, which DFT may not use (6 atoms): 11 s on 4 vCPUs (Intel Xeon).", "r²SCAN single point, 6 runs (6 atoms): from 9 s (288 k-points, light settings) to 24 s (864 k-points) on 4 vCPUs (AMD EPYC), summing to 81 s.", "r²SCAN relaxation, 3 runs (6 atoms): from 11 s (189 k-points, 3 steps) to 39 s (400 k-points, 7 steps) on 4 vCPUs (AMD EPYC), summing to 77 s.", "r²SCAN relaxation (6 atoms, 864 k-points, 5 steps): 12 s on 16 vCPUs (AMD EPYC).", "r²SCAN single point with band energies (6 atoms, 400 k-points, bands at 351 k-points): 9 s on 16 vCPUs (AMD EPYC).", "r²SCAN single point with density of states (6 atoms, 300 k-points, 2,400-point k-mesh for the density of states): 7 s on 16 vCPUs (AMD EPYC).", "r²SCAN+SOC single point with density of states (6 atoms, 300 k-points, 2,400-point k-mesh for the density of states): 27 s on 16 vCPUs (AMD EPYC).", "Together these used 26 vCPU-minutes."]}}